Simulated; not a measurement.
{"formula": "BaAu2ZnIn", "space_group": "I-4m2", "property": "Mössbauer parameters", "of": {"nucleus": "197Au"}, "method": {"name": "r²SCAN", "program": "dft", "known_error": "Those of linear gold(I) were 11 to 38% too small, and those of square-planar gold(III) up to 1.9 mm/s off, most of all where the measured one is near zero."}, "notes": ["Spin–orbit coupling is left out, which can move the gradients at and beside Au and In. In our tests it moved some heavy elements' by next to nothing, and Bi's in Bi₂Se₃ by over half.", "The line was fitted to shifts from −1.47 to +2.45 mm/s, so one outside that range may be further off."], "structure": {"cell": {"a": 4.54, "c": 11.975}, "sites": [["Ba", "2a", 0, 0, 0], ["Au", "4e", 0, 0, 0.3801], ["Zn", "2c", 0, 0.5, 0.25], ["In", "2d", 0, 0.5, 0.75]], "relaxed_in": "r²SCAN", "starting_structure": "a calculated one from the Alexandria database"}, "values": {"sites": {"Au": {"isomer_shift_mm_per_s": null, "quadrupole_splitting_mm_per_s": 1.56, "Vzz_1e21_V_per_m2": 13.6, "asymmetry": 0.72, "Vzz_axis": "at right angles to c"}}}, "ground_state": {"method": "r²SCAN", "program": "dft", "energy_above_hull_meV_per_atom": 32, "magnetic_order": "none"}, "notes_on_the_results": {"notes": ["The parameters are for atoms at rest. Velocities are for the γ ray of 77.3 keV. The splitting has the sign of eQVzz, for the ground level's tabulated quadrupole moment Q of +547 mb (Stone, IAEA, INDC(NDS)-0833, 2021).", "At Au the isomer shift comes out as +4.80 mm/s.", "By Löwdin's projections in the DFT code, Au's d orbitals hold 9.70 electrons, and dxy + dx²−y² − (dxz + dyz)/2 − dz² is −0.02, with z along the axis of Vzz. These counts move charge from anions to cations, so they compare only between sites with like neighbours, and to about 0.03 electron. A positive imbalance makes Vzz more positive, but uneven p orbitals, which aren't counted, often outweigh it.", "The isomer shift is against a source in Pt, from the density at the nucleus by a straight line that is fitted to the measured shifts of 12 sites. It misses those by nearly a fifth of their range, so the shift isn't given as a value."]}, "run_times": {"this_property": ["r²SCAN single point with electric field gradients (5 atoms, 3,200 k-points): 84 s on 4 vCPUs (Intel Xeon).", "r²SCAN single point with electric field gradients on a coarser k-mesh as a check (5 atoms, 1,600 k-points): 18 s on 4 vCPUs (Intel Xeon).", "r²SCAN single point (5 atoms, 864 k-points): 24 s on 4 vCPUs (AMD EPYC).", "Together these used 8.4 vCPU-minutes."]}}